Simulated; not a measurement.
{"formula": "C9H5AsS2", "space_group": "P2_1/c", "property": "relaxed structure and formation energy", "method": {"name": "r²SCAN+rVV10", "program": "dft", "known_error": "On molecular and organic crystals with hydrogen in our tests, none with a Hubbard U, it put 14 formation energies 0.1 eV per atom below their measured enthalpies, and made volumes 5% too small, on average. Its competing phases and elements may have used any of our builds. Put on one zero, their energies agreed within 0.13 meV per atom in nine of ten, but about one magnetic run in fifty ended in another state."}, "notes": ["A learned potential took the relaxation's first steps, and DFT finished it. No distortion of lower symmetry was looked for, except any that an order of spins or orbitals brings, so the crystal may be unstable against one.", "The hull is built from a list of measured and predicted phases of these elements, in the same method. Most of those were relaxed by a learned potential and then loosely by DFT, which in a few left the potential's cell as it was.", "The formation energy leaves out zero-point energy, which matters with so much hydrogen.", "The cohesive energy is relative to free atoms, and not to free molecules.", "An organic compound can lie far above the hull and still keep, since its bonds change only over high barriers.", "The groups are judged by their atoms' distances, and leave out bonds to metals.", "A label such as C1 counts that element's sites, in the structure's order.", "Our list of phases has no other structure of this formula, so none was compared."], "caution": "Some of these results are doubtful; see the notes after them.", "values": {"formation_energy_eV_per_atom": 0.154, "energy_above_hull_meV_per_atom": 274, "cohesive_energy_eV_per_atom": 5.16, "band_gap_eV": 1.76, "gap_is_direct": false, "least_direct_gap_eV": 1.81, "density_g_per_cm3": 1.97, "volume_Å3_per_atom": 12.52, "magnetic_order": "none", "covalent_groups_of_non_metals_per_formula_unit": {"C9H5AsS2": 1}, "dimensions_of_bonding": 0, "is_polar": false, "nearest_neighbours_Å": {"C–H": 1.08, "C–C": 1.35, "C–S": 1.73, "C–As": 1.86}, "neighbours": {"C1, C6 and C7": "1 H at 1.08 to 1.09 Å and 2 C at 1.35 to 1.44 Å (C–C–C 113 to 124°)", "C2 and C5": "1 C at 1.42 Å, 1 S at 1.73 Å and 1 As at 1.86 Å", "C3 and C4": "3 C at 1.39 to 1.44 Å", "C8 and C9": "1 H at 1.08 Å, 1 C at 1.35 to 1.36 Å and 1 S at 1.73 Å (C–C–S 112 to 113°)", "H1, H2, H3, H4 and H5": "1 C at 1.08 to 1.09 Å", "As": "2 C at 1.86 Å (95° apart)", "S1 and S2": "2 C at 1.73 Å (92 to 93° apart)"}, "lowest_mixture_of_other_formulas": [{"formula": "C", "share_of_atoms": 0.456}, {"formula": "CH4", "space_group": "I-43m", "share_of_atoms": 0.368, "formation_energy_eV_per_atom": -0.258, "structure_is_from": "the Materials Project"}, {"formula": "As2S3", "space_group": "P2_1/c", "share_of_atoms": 0.147, "formation_energy_eV_per_atom": -0.172, "structure_is_from": "the Materials Project"}, {"formula": "S", "share_of_atoms": 0.029}], "energy_above_that_mixture_meV_per_atom": 274}, "structure": {"cell": {"a": 10.377, "b": 6.127, "c": 15.244, "beta": 118.55}, "sites": [["C", "4e", 0.0232, 0.1495, 0.1856], ["C", "4e", 0.087, 0.1532, 0.9368], ["C", "4e", 0.0959, 0.5497, 0.3945], ["C", "4e", 0.1651, 0.0644, 0.2314], ["C", "4e", 0.2029, 0.6365, 0.7028], ["C", "4e", 0.2417, 0.6391, 0.4446], ["C", "4e", 0.2907, 0.1677, 0.3112], ["C", "4e", 0.3377, 0.5113, 0.5202], ["C", "4e", 0.4162, 0.0523, 0.341], ["H", "4e", 0.0045, 0.1966, 0.713], ["H", "4e", 0.2702, 0.7066, 0.9235], ["H", "4e", 0.2848, 0.177, 0.8431], ["H", "4e", 0.4531, 0.5379, 0.5699], ["H", "4e", 0.4744, 0.5921, 0.1015], ["As", "4e", 0.0793, 0.6737, 0.1029], ["S", "4e", 0.2567, 0.2217, 0.035], ["S", "4e", 0.3887, 0.6861, 0.7738]], "relaxed_in": "r²SCAN+rVV10", "before_relaxation": {"source": "a measured one from the Crystallography Open Database", "space_group": "P2_1/c", "cell": {"a": 10.505, "b": 6.203, "c": 15.63, "beta": 118.99}, "sites": [["C", "4e", 0.0261, 0.145, 0.1865], ["C", "4e", 0.0832, 0.1514, 0.9359], ["C", "4e", 0.0928, 0.547, 0.3935], ["C", "4e", 0.1661, 0.059, 0.2314], ["C", "4e", 0.2043, 0.6378, 0.703], ["C", "4e", 0.2385, 0.6361, 0.444], ["C", "4e", 0.2916, 0.1583, 0.3119], ["C", "4e", 0.3317, 0.511, 0.5184], ["C", "4e", 0.4143, 0.0451, 0.3411], ["H", "4e", 0.0101, 0.2237, 0.7111], ["H", "4e", 0.2654, 0.7316, 0.9265], ["H", "4e", 0.2873, 0.2094, 0.841], ["H", "4e", 0.4317, 0.545, 0.5583], ["H", "4e", 0.4941, 0.5885, 0.1069], ["As", "4e", 0.0814, 0.6784, 0.1027], ["S", "4e", 0.2514, 0.2174, 0.0342], ["S", "4e", 0.3882, 0.6893, 0.7738]]}}, "measured": ["Measured at 197 K: a = 10.505 Å, b = 6.203 Å, c = 15.630 Å and β = 118.99° (Sumida et al., Chemical Science, 2024; COD 1573224). The relaxed volume is 4.4% smaller. In the measured cell, the relaxed fractional coordinates put every atom but H within 0.06 Å of its measured place, and every H within 0.22 Å. A measured place of H is often rough, above all where it was found with X-rays, which hardly see H and put it too near the atom that it is bonded to."], "notes_on_the_results": {"notes": ["The strongest bonds, judged by their lengths, form separate C₉H₅AsS₂ groups, and the shortest contact between those is H–H at 2.31 Å. Between atoms other than H it is S–S at 3.48 Å.", "The formation energy is relative to graphite, H₂ molecules, grey As and orthorhombic S₈.", "No moments survive from a start with parallel spins.", "The band gap is indirect, from a point near k = (0, 0.39, 0) to a point near k = (0.49, 0.41, 0.02). The least direct gap lies at a point near k = (0, 0.43, 0). Here k is in the reciprocal axes of the conventional cell.", "In our tests on crystals of molecules, so narrow a gap in r²SCAN+rVV10 was typically 25 to 40% narrower than HSE06's, which may itself be too narrow."]}, "run_times": {"relaxation_and_ground_state": ["The learned potential PET-MAD, first guess at the structure, which DFT may not use (68 atoms): 25 s on 4 vCPUs (AMD EPYC).", "r²SCAN+rVV10 single point (68 atoms, 12 k-points, spin-polarised): 18 s on 16 vCPUs (Intel Xeon).", "r²SCAN+rVV10 relaxation, 3 runs (68 atoms): from 13 s (12 k-points, 2 steps) to 71 s (12 k-points, 12 steps) on 16 vCPUs (Intel Xeon), summing to 1.9 min.", "r²SCAN+rVV10 single point with band energies, 3 runs (68 atoms, 12 k-points): from 22 s (bands at 30 k-points) to 33 s (bands at 45 k-points) on 16 vCPUs (Intel Xeon), summing to 86 s.", "Together these used 59 vCPU-minutes."]}}